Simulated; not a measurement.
{"formula": "Au4ZnGa2", "space_group": "R-3m", "property": "Bader charges", "method": {"name": "r²SCAN, with Bader's analysis of the density", "program": "our DFT code", "known_error": "In our tests on over 100 crystals, our DFT code's and VASP's mean charges of an element differed by 0.01 e in the median, and by about 0.3 e at most, in perchlorates, where our DFT code's match a calculation with all the electrons."}, "notes": ["Sites are numbered by element in the order of the structure's list, and are given only where an element's atoms differ by 0.05 e or more.", "A Bader charge is not an oxidation state: in a salt it's usually smaller, and in an alloy it also counts how the atoms share the space.", "Our own script averages the atoms' charges, and gives any maximum of the density on a bond between two like atoms of a non-metal or metalloid to those atoms.", "Electrons between the atoms, as in an electride, count as an atom's unless the density has a maximum there.", "The values leave out spin–orbit coupling."], "structure": {"cell": {"a": 4.407, "c": 21.755}, "sites": [["Au", "6c", 0, 0, 0.1244], ["Au", "6c", 0, 0, 0.3763], ["Zn", "3a", 0, 0, 0], ["Ga", "6c", 0, 0, 0.244]], "relaxed_in": "r²SCAN", "starting_structure": "a calculated one from the Alexandria database"}, "values": {"mean_charges_e": {"Au": -0.52, "Zn": 0.65, "Ga": 0.72}, "charges_of_unlike_sites_e": {"Au1": -0.47, "Au2": -0.58}, "mean_basin_volumes_Å3": {"Au": 21.5, "Zn": 11.0, "Ga": 12.5}}, "ground_state": {"method": "r²SCAN", "program": "our DFT code", "energy_above_hull_meV_per_atom": 74, "magnetic_order": "none"}, "run_times": {"this_property": ["Our DFT code, r²SCAN single point with Bader charges (7 atoms, 864 k-points): 23 s on 4 vCPUs (AMD EPYC)."]}}